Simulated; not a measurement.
{"formula": "YFeW2O8", "space_group": "P-1", "property": "altermagnetism and spin splitting", "method": {"name": "r²SCAN+U (U = 2.5 eV on Fe and 3 eV on W)", "program": "dft", "known_error": "Its classing of a given order agreed with a second analysis for all 137 antiferromagnets in our tests, so it is as sure as the calculated order and structure."}, "notes": ["The values leave out spin–orbit coupling.", "The remaining notes are on the crystal's structure and ground state.", "The gap in r²SCAN+U may be too narrow, but a U on Mo or W can also open a gap in a crystal that is really a metal.", "The magnetic orders were compared without spin–orbit coupling, which is strong on W, and can change which is lowest.", "r²SCAN+U can choose the wrong magnetic order, or give one to a crystal that really has none."], "caution": "The crystal's structure or ground state is in some doubt; see the notes after the results.", "structure": {"cell": {"a": 5.047, "b": 5.713, "c": 10.049, "alpha": 90.96, "beta": 84.73, "gamma": 88.66}, "sites": [["Y", "2i", 0.229, 0.2067, 0.2613], ["Fe", "2i", 0.2507, 0.2018, 0.7348], ["W", "2i", 0.2456, 0.6812, 0.4898], ["W", "2i", 0.2497, 0.6807, 0.0063], ["O", "2i", 0.0237, 0.4429, 0.6217], ["O", "2i", 0.0447, 0.3905, 0.0951], ["O", "2i", 0.0811, 0.8706, 0.1331], ["O", "2i", 0.1275, 0.9134, 0.6157], ["O", "2i", 0.3998, 0.8778, 0.8884], ["O", "2i", 0.3913, 0.8725, 0.3526], ["O", "2i", 0.4548, 0.3865, 0.4036], ["O", "2i", 0.4667, 0.4089, 0.891]], "relaxed_in": "r²SCAN+U (U = 2.5 eV on Fe and 3 eV on W)", "starting_structure": "a calculated one from the Materials Project"}, "values": {"is_altermagnet": false, "largest_spin_moment_within_a_sphere_μB": 3.34}, "ground_state": {"method": "r²SCAN+U", "program": "dft", "energy_above_hull_meV_per_atom": 32, "magnetic_order": "antiferromagnetic"}, "notes_on_the_results": {"notes": ["In the calculated order, spins are opposed in all of the W1–W1 pairs at 3.26 Å and in none at 3.28 Å. An element's sites are numbered as they come in the structure. The real crystal's pattern can be another.", "It isn't an altermagnet, since a translation takes one spin's atoms to the other's, which makes the two spins' bands the same at every k-point. None of the orders that were searched is one.", "The remaining notes are on the crystal's structure and ground state.", "A U works against bonds between atoms of Mo or W, and favours moments in their place. In this crystal, atoms of Mo or W have moments, and their polyhedra share edges or faces. Not all such neighbours really bond. But if these do, their moments, their couplings and the gap may be false, and a form with shorter bonds may be more stable. An oxide may also seem much more stable than it is: of 36 with such moments, the U lowered the energy above the hull in 28, and by over 100 meV per atom in 11."]}}